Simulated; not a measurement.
{"series": "Y on Pb's site in different crystals", "what_changes": "the host, in order of its band gap", "about": "These values are gathered from the members' own records, and the series may have further members that aren't given here. A pair of members is compared in the methods that have both. The methods disagree on it if two put it in opposite orders, each by more than any stated margin, and it's otherwise too close to tell if one is within that margin. Signs are counted likewise. A percentage is null where the mean size is within the margin. Agreement between methods doesn't show that they're right.", "quantities": [{"quantity": "the donor level, at which it stops being positive, in eV below the conduction-band bottom", "methods_and_checks": ["Each member is one guest atom in a supercell at one k-point, corrected for the cell's size, and usually by a larger cell in r²SCAN, which in narrow gaps has four. With VASP its structures were searched for in PBEsol and relaxed in r²SCAN, with rVV10 where that is named. The hybrids HSE06 and DD-RSH-CAM, in our DFT code, start mainly from those and from each other's, and r²SCAN's levels are set against HSE06's band edges, so the three aren't independent. Spin–orbit coupling is left out. Where an element has several sites, members may be on different ones. A value that isn't settled is left out, and the members' own records have further doubts. On 104 measured levels r²SCAN was 14% of the gap off on average, which passed our mark. It missed on 3d metals on a site and in Ge. On 105 measured levels HSE06 was 13% of the gap off on average, which passed our mark. It missed on 3d metals on a site, on interstitials and in Ge. On 98 measured levels DD-RSH-CAM was 16% of the gap off on average, which passed our mark. It missed on 3d metals on a site, on interstitials, in Ge, on single acceptors, on interstitial hydrogen and on 3d metals. The tests of the method as it's run here weren't blind: the calculation, and our rules for which values count, were refined after results on those cases had been seen, though nothing was fitted to them. In earlier blind tests against measurement, all three passed our mark on hydrogen and missed it on single donors, and r²SCAN passed it on 3d metals and missed it on single acceptors. A level in the gap is never negative, so the tally of signs says nothing here."], "members": [{"member": "PbSe (Fm-3m)", "note": "A hydrogen-like model gives it in each method.", "r²SCAN+rVV10": 0.0, "HSE06": 0.0, "DD-RSH-CAM": 0.0}, {"member": "PbS (Fm-3m)", "note": "A hydrogen-like model gives it in each method.", "r²SCAN+rVV10": 0.0, "HSE06": 0.0, "DD-RSH-CAM": 0.0}, {"member": "PbTiO3 (P4mm)", "note": "It rests on a trapped carrier's orbital in r²SCAN.", "r²SCAN": 0.09, "HSE06": 0.27, "DD-RSH-CAM": 0.95}, {"member": "Pb2ZrTiO6 (R3m)", "note": "None is counted, though there may be one, in r²SCAN. It isn't settled in HSE06 and DD-RSH-CAM."}, {"member": "PbZrO3 (Pbam)", "note": "It is (+1/−1) in r²SCAN and HSE06. It isn't settled in DD-RSH-CAM. The host is probably unstable at 0 K.", "r²SCAN": 0.3, "HSE06": 0.33}], "agreement": {"margin": 0.05, "all methods": {"on_each_member's_sign": {"agree": 2, "disagree": 0, "too_close_to_tell": 2}, "on_each_pair's_order": {"agree": 3, "disagree": 0, "too_close_to_tell": 1}}, "DD-RSH-CAM against HSE06": {"on_each_member's_sign": {"agree": 1, "disagree": 0, "too_close_to_tell": 2}, "on_each_pair's_order": {"agree": 2, "disagree": 0, "too_close_to_tell": 1}, "mean_difference": 0.227, "mean_absolute_difference_as_percent_of_the_mean_size": 251.9, "mean_absolute_difference_in_changes_between_members_as_percent_of_their_mean_size": 251.9}, "r²SCAN+rVV10 against HSE06": {"on_each_member's_sign": {"agree": 0, "disagree": 0, "too_close_to_tell": 2}, "on_each_pair's_order": {"agree": 0, "disagree": 0, "too_close_to_tell": 1}, "mean_difference": 0.0, "mean_absolute_difference_as_percent_of_the_mean_size": null, "mean_absolute_difference_in_changes_between_members_as_percent_of_their_mean_size": null}, "r²SCAN against HSE06": {"on_each_member's_sign": {"agree": 2, "disagree": 0}, "on_each_pair's_order": {"agree": 1, "disagree": 0}, "mean_difference": -0.105, "mean_absolute_difference_as_percent_of_the_mean_size": 35.0, "mean_absolute_difference_in_changes_between_members_as_percent_of_their_mean_size": 250.0}}}, {"quantity": "formation energy from the elements at 0 K, with the Fermi level in mid-gap, in eV", "methods_and_checks": ["The guest comes from its element at 0 K, and any atom that it replaces returns to its own, so no compound limits their chemical potentials. The Fermi level is in the middle of HSE06's gap, and each method has its own lowest charge there. The elements have r²SCAN's structures and magnetic orders in each method, but for weak moments and moves worth under 0.05 eV, and any change that r²SCAN found in a larger supercell is added in each. Unless it's noted otherwise, the r²SCAN and rev-vdW-DF2 values are VASP's, shifted by our DFT code's difference from it on single points in r²SCAN. The HSE06 value comes from the same code and supercells as its levels, with no dispersion forces. The rev-vdW-DF2 value comes from single points in VASP on r²SCAN's structures and spins, at each charge within 0.5 eV of the lowest in r²SCAN. HSE06's and rev-vdW-DF2's formation energies haven't been checked against measurements."], "members": [{"member": "PbSe (Fm-3m)", "note": "HSE06's value rests on elemental Y, and a hybrid is poorly suited to a metal with partly filled d bands.", "r²SCAN+rVV10": -3.79, "HSE06": -3.91, "rev-vdW-DF2": -3.42}, {"member": "PbS (Fm-3m)", "note": "HSE06's value rests on elemental Y, and a hybrid is poorly suited to a metal with partly filled d bands.", "r²SCAN+rVV10": -4.3, "HSE06": -4.44, "rev-vdW-DF2": -3.92}, {"member": "PbTiO3 (P4mm)", "note": "HSE06's value rests on elemental Y, and a hybrid is poorly suited to a metal with partly filled d bands.", "r²SCAN": -6.1, "HSE06": -6.32, "rev-vdW-DF2": -5.73}, {"member": "Pb2ZrTiO6 (R3m)", "note": "HSE06's value rests on elemental Y, and a hybrid is poorly suited to a metal with partly filled d bands.", "r²SCAN": -5.58, "HSE06": -5.7, "rev-vdW-DF2": -5.37}, {"member": "PbZrO3 (Pbam)", "note": "HSE06's value rests on elemental Y, and a hybrid is poorly suited to a metal with partly filled d bands. The host is probably unstable at 0 K.", "r²SCAN": -5.76, "HSE06": -5.85, "rev-vdW-DF2": -5.42}], "agreement": {"margin": 0.1, "all methods": {"on_each_member's_sign": {"agree": 5, "disagree": 0}, "on_each_pair's_order": {"agree": 9, "disagree": 0, "too_close_to_tell": 1}}, "rev-vdW-DF2 against HSE06": {"on_each_member's_sign": {"agree": 5, "disagree": 0}, "on_each_pair's_order": {"agree": 9, "disagree": 0, "too_close_to_tell": 1}, "mean_difference": 0.472, "mean_absolute_difference_as_percent_of_the_mean_size": 9.0, "mean_absolute_difference_in_changes_between_members_as_percent_of_their_mean_size": 9.8}, "r²SCAN against HSE06": {"on_each_member's_sign": {"agree": 3, "disagree": 0}, "on_each_pair's_order": {"agree": 3, "disagree": 0}, "mean_difference": 0.143, "mean_absolute_difference_as_percent_of_the_mean_size": 2.4, "mean_absolute_difference_in_changes_between_members_as_percent_of_their_mean_size": 21.0}, "r²SCAN+rVV10 against HSE06": {"on_each_member's_sign": {"agree": 2, "disagree": 0}, "on_each_pair's_order": {"agree": 1, "disagree": 0}, "mean_difference": 0.13, "mean_absolute_difference_as_percent_of_the_mean_size": 3.1, "mean_absolute_difference_in_changes_between_members_as_percent_of_their_mean_size": 3.8}}}]}